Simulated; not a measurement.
{"material": "amorphous Mo₄₆B₃₄Al₂₀", "nominal_atomic_percent": {"Al": 20.0, "B": 34.0, "Mo": 46.0}, "how_its_cells_were_made": "The learned potential PET-MAD-S 1.6 cooled 6 melts of about 100 atoms (starting temperature 3500 to 3800 K) at 96 to 100 K/ps, with its pressure corrected to DFT's, to 45% of their starting temperature, and then to 300 K in a few ps. VASP, in r²SCAN at one k-point, without spin, then relaxed each glass's atoms and volume at 0 K. So fast a quench leaves more disorder than a real glass has, and the composition may really crystallise or unmix.", "cell": "Number 4 of 5. One cell's values scatter about the glass's.", "atoms_in_the_cell": {"Al": 20, "B": 34, "Mo": 46}, "structure": {"method": "A learned potential's quench, relaxed in r²SCAN by VASP.", "cubic_cell_side_angstrom": 10.723, "positions_angstrom": {"Al": [[0.13, 9.64, 5.06], [0.42, 5.54, 8.88], [3.32, 9.36, 3.89], [5.68, 2.2, 6.24], [8.92, 7.35, 7.77], [4.98, 10.6, 5.61], [7.35, 3.42, 10.54], [3.95, 8.52, 10.26], [9.11, 4.72, 7.23], [5.73, 8.07, 1.4], [8.16, 9.48, 1.06], [5.62, 2.14, 1.0], [8.28, 1.09, 9.61], [6.85, 0.35, 2.32], [9.62, 0.87, 2.71], [1.89, 7.68, 2.21], [9.94, 2.99, 9.01], [3.87, 3.97, 1.87], [7.38, 3.94, 5.06], [8.57, 7.07, 0.96]], "B": [[0.17, 6.45, 3.28], [8.65, 4.85, 1.38], [3.28, 2.07, 9.07], [5.81, 3.73, 2.99], [2.26, 4.46, 5.64], [8.17, 9.59, 3.38], [0.99, 3.8, 1.69], [2.08, 0.44, 4.38], [10.01, 3.47, 5.5], [6.44, 6.92, 3.17], [1.03, 2.05, 1.4], [8.94, 2.5, 4.43], [2.39, 7.08, 9.25], [6.32, 8.76, 6.08], [1.0, 3.57, 4.86], [6.51, 7.81, 7.53], [2.74, 5.32, 9.16], [3.08, 8.34, 8.01], [6.38, 5.47, 9.65], [8.66, 6.25, 5.64], [2.38, 10.15, 0.49], [4.3, 5.7, 6.34], [6.11, 5.3, 3.59], [10.29, 9.75, 0.97], [9.24, 10.65, 6.08], [5.51, 4.48, 6.47], [9.62, 9.31, 7.16], [7.04, 6.2, 8.13], [5.24, 6.49, 10.54], [10.08, 7.22, 9.8], [3.96, 1.02, 7.46], [2.18, 1.44, 7.51], [1.38, 1.87, 8.95], [3.08, 6.02, 5.08]], "Mo": [[4.14, 7.95, 5.96], [2.97, 2.05, 5.57], [7.76, 2.97, 2.5], [5.99, 8.95, 3.9], [7.58, 10.1, 7.58], [0.04, 5.73, 5.48], [0.11, 1.44, 5.11], [3.11, 1.54, 0.56], [4.68, 6.49, 8.38], [6.43, 6.4, 5.63], [2.62, 10.52, 9.06], [8.46, 8.52, 5.29], [1.3, 10.46, 2.42], [9.8, 3.02, 0.79], [10.68, 0.45, 7.77], [4.95, 1.7, 3.5], [5.05, 9.53, 8.01], [6.41, 5.43, 1.37], [2.23, 6.23, 7.16], [0.76, 8.31, 7.94], [0.12, 5.79, 1.09], [3.22, 6.18, 0.55], [4.41, 4.25, 4.64], [2.18, 2.4, 3.18], [7.66, 0.74, 4.75], [8.64, 5.45, 9.73], [8.52, 6.08, 3.42], [1.57, 7.63, 4.75], [0.32, 0.74, 10.56], [0.91, 3.32, 7.1], [4.53, 4.05, 10.07], [4.18, 6.74, 3.28], [1.07, 8.47, 10.65], [1.69, 3.6, 10.25], [10.12, 4.08, 3.31], [4.33, 10.39, 1.73], [2.39, 10.12, 6.41], [1.93, 5.07, 3.3], [3.69, 3.81, 7.59], [9.45, 9.41, 9.53], [6.88, 7.81, 9.76], [6.81, 3.83, 8.01], [6.08, 10.33, 10.47], [5.52, 1.67, 8.99], [8.58, 2.1, 6.8], [10.01, 8.45, 2.73]]}}, "density": {"method": "The volume that VASP's r²SCAN gave after the learned potential's quench.", "known_error": "Against 31 measured amorphous metals it was 3% high on average, and its root-mean-square error in a change was 9%.", "g_per_cm3": 7.17}, "resistivity": {"method": "Calculated by the Kubo–Greenwood formula, in r²SCAN without spin, by our plane-wave PAW DFT code, at 500 eV on a shifted 3×3×3 mesh. The formula's delta function is broadened to a half-width of 0.1 eV at 1/e of its height. The conductivity is averaged over the axes. The structure is VASP's relaxed one, with no thermal motion, so the temperature enters only by the Fermi function. Spin–orbit coupling, localisation beyond the cell, and a real sample's impurities, voids and surfaces are left out.", "known_error": "It narrowly missed our bar on 93 measured amorphous metals with under 40% of Mn, Fe and Co. It was about 10% low on average, and the root-mean-square error of the logarithm was 26% (32% among films), against 53% for one constant. By a split made afterwards, the 71 that are based on transition metals give 21% against 28%, with 83% of clearly different pairs in the right order, where our bar is 85%. All ten that measure over 300 µΩ cm came out at 0.4 to 0.7 of that. Only one of the 93 held nitrogen, and none was a boride or phosphide of an early transition metal.", "cautions": ["Some of these results are doubtful; see the notes after them."], "at_300_k_microohm_cm": 204.0, "at_other_broadenings_microohm_cm": {"0.05 eV": 222.0, "0.2 eV": 191.0, "0.4 eV": 179.0}, "notes_on_the_results": {"cautions": ["In this cell, the program found no broadening at which the conductivity is level at 300 K.", "The ten checked alloys that were calculated at over 200 µΩ cm came out at 0.5 to 1.4 of their measured values, and mostly too low."]}}, "density_of_states": {"method": "Our sums over the same levels, in r²SCAN without spin, by our plane-wave PAW DFT code, each broadened by exp(−x²/s²) with s = 0.15 eV, and counting both spins.", "known_error": "It wasn't checked against measurements. A measured Sommerfeld coefficient is larger than the bare one, by the electrons' coupling to vibrations and spins.", "at_the_fermi_level_per_ev_and_atom": 0.42}, "run_times": ["r²SCAN ground state and Kubo–Greenwood sums in our DFT code (100 atoms): 113 s on 16 vCPUs (AMD EPYC)."]}